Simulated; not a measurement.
{"formula": "TlHoSe2", "space_group": "R-3m", "property": "Seebeck coefficient against doping and temperature", "of": {"carriers": "holes"}, "method": {"name": "Boltzmann equation at a constant relaxation time, on r²SCAN's bands with spin–orbit coupling and without rVV10", "program": "VASP 6.6.1 and BoltzTraP2 26.3.1", "known_error": "In our only tests with gaps over 1 eV in r²SCAN, on three oxides and TiCoSb, whose gaps reach 2.2 eV, it fell short of all 14 measured coefficients, typically by a third."}, "notes": ["The bands are VASP's, with its own PAW files, since our DFT code can't give spin–orbit coupling with the PAW files that we made to hold 4f in the core. So their gap without the coupling can differ from the ground state's.", "BoltzTraP2 interpolated the bands from 276 k-points that symmetry leaves distinct, and misses further points near the edges by about 1 meV.", "Each mass is that of one parabolic band with as many holes and the same conductivity or Seebeck coefficient.", "The values without an axis are for grains of all orientations side by side.", "While one sign of carrier conducts, the coefficient depends on how the relaxation time changes with energy, and not on its length. The second set of values has scattering in proportion to the density of states, which in doped crystals missed measurements by more, nearly always falling short, and sometimes had the wrong sign.", "The highest power factor is sought among the dopings of 10¹⁷ to 10²¹ per cm³ that give the coefficient the carriers' own sign, and leave the Fermi level within 0.5 eV of the gap.", "Doping only moves the Fermi level in the static crystal's bands, which is crude at 10²¹ per cm³. Phonon drag and polarons are left out, and whether the crystal can be so doped or so heated isn't calculated.", "The remaining notes are on the crystal's structure and ground state.", "Ho is calculated as trivalent, with its 4f electrons held in the core, so their moment and levels are left out. Its PAW file is pslibrary's, regenerated with an added f projector that was set by agreement with VASP.", "The gap in r²SCAN+rVV10 is typically 20 to 30% too narrow, by our tests.", "With spin–orbit coupling a gap in r²SCAN+rVV10 is usually too narrow, so it needn't be nearer the real one than the gap without.", "The ground state's values with spin–orbit coupling are our DFT code's without it, plus the changes that VASP finds in r²SCAN, since our DFT code can't add it with our PAW files that hold 4f electrons in the core."], "caution": "Some of these results are doubtful; see the notes after them.", "values": {"net_doping_per_cm3": [1e+18, 1e+19, 1e+20, 1e+21], "seebeck_coefficient_microvolt_per_K": {"300 K": [336, 155, 46, null], "600 K": [430, 238, 89, null], "900 K": [488, 294, 127, null]}, "seebeck_coefficient_with_scattering_by_density_of_states_microvolt_per_K": {"300 K": [284, 111, 20, null], "600 K": [373, 184, 45, null], "900 K": [426, 232, 71, null]}, "seebeck_coefficient_by_axis_microvolt_per_K": {"a": {"300 K": [338, 157, 48, null], "600 K": [434, 243, 94, null], "900 K": [494, 301, 135, null]}, "c": {"300 K": [335, 154, 43, null], "600 K": [427, 235, 84, null], "900 K": [483, 288, 120, null]}}, "conductivity_over_relaxation_time_1e18_per_ohm_m_s": {"300 K": [0.1, 0.99, 8.1, null], "600 K": [0.094, 0.92, 7.9, null], "900 K": [0.086, 0.85, 7.6, null]}, "conductivity_over_relaxation_time_by_axis_1e18_per_ohm_m_s": {"a": {"300 K": [0.065, 0.64, 5.5, null], "600 K": [0.061, 0.6, 5.4, null], "900 K": [0.058, 0.57, 5.3, null]}, "c": {"300 K": [0.18, 1.7, 13, null], "600 K": [0.16, 1.5, 13, null], "900 K": [0.14, 1.4, 12, null]}}, "undoped_seebeck_coefficient_microvolt_per_K": {"900 K": 377}, "undoped_seebeck_coefficient_with_scattering_by_density_of_states_microvolt_per_K": {"900 K": 737}, "undoped_seebeck_coefficient_by_axis_microvolt_per_K": {"a": {"900 K": 209}, "c": {"900 K": 547}}, "undoped_conductivity_over_relaxation_time_1e18_per_ohm_m_s": {"900 K": 0.0024}, "undoped_conductivity_over_relaxation_time_by_axis_1e18_per_ohm_m_s": {"a": {"900 K": 0.0018}, "c": {"900 K": 0.0036}}, "undoped_carriers_of_each_sign_per_cm3": {"900 K": 2.2e+16}, "fermi_level_below_the_valence_band_top_eV": {"300 K": [-0.04, 0.04, 0.23, null], "600 K": [-0.13, 0.0, 0.22, null], "900 K": [-0.25, -0.06, 0.2, null]}, "conductivity_mass_in_electron_masses": {"300 K": [0.28, 0.29, 0.35, null], "600 K": [0.3, 0.31, 0.36, null], "900 K": [0.33, 0.33, 0.37, null]}, "seebeck_mass_in_electron_masses": {"300 K": [0.29, 0.3, 0.33, null], "600 K": [0.31, 0.31, 0.34, null], "900 K": [0.32, 0.32, 0.35, null]}, "highest_power_factor_over_relaxation_time_1e10_W_per_m_K2_s": {"300 K": 2.4, "600 K": 6.6, "900 K": 12}, "doping_at_that_power_factor_per_cm3": {"300 K": 1e+19, "600 K": 4e+19, "900 K": 1e+20}, "seebeck_coefficient_at_that_power_factor_microvolt_per_K": {"300 K": 135, "600 K": 134, "900 K": 129}, "gap_of_these_bands_eV": 1.35}, "structure": {"cell": {"a": 4.108, "c": 23.094}, "sites": [["Tl", "3a", 0, 0, 0], ["Ho", "3b", 0, 0, 0.5], ["Se", "6c", 0, 0, 0.2349]], "relaxed_in": "r²SCAN+rVV10", "starting_structure": "a calculated one from the Materials Project"}, "ground_state": {"method": "r²SCAN+rVV10", "program": "our DFT code", "energy_above_hull_meV_per_atom": 0, "magnetic_order_without_4f_moments": "none"}, "notes_on_the_results": {"notes": ["The bands have a gap of 1.35 eV, against a gap of 1.47 eV without spin–orbit coupling. The 4f electrons of Ho are held in the core. That leaves out their moments, which would scatter the carriers, and their levels, which may lie in the gap and trap them.", "Within 0.3 eV of their top, the valence bands have maxima at the zone-boundary point k = (0, 0, 1.5) (one valley). Here k is in the reciprocal axes of the conventional cell. Valleys with a barrier of under 15 meV between them count as one.", "The undoped values hang on the gap, and the coefficient above all on the assumption that electrons and holes have the same relaxation time. At 900 K they hold only for a perfect crystal, since a real one's defects can outnumber so few carriers. At 300 and 600 K the gap is too wide for the sums to give them.", "A null Seebeck coefficient at one doping is where the Fermi level would lie over 0.5 eV beyond the gap, which wasn't calculated.", "The remaining notes are on the crystal's structure and ground state.", "The ground state's band edges weren't searched for again with spin–orbit coupling, so its gap with that may be too wide."]}, "run_times": {"this_property": ["VASP, r²SCAN single point, 2 runs (4 atoms): 21 s (49 k-points, light settings) and 44 s (242 k-points) on 4 vCPUs (AMD EPYC).", "VASP, r²SCAN single point with band energies (4 atoms, 100 k-points, bands at 123 k-points): 2.2 min on 4 vCPUs (AMD EPYC).", "VASP, r²SCAN+SOC single point with band energies, 3 runs (4 atoms, 100 k-points): from 3.1 min (bands at 48 k-points) to 7.6 min (bands at 157 k-points) on 16 vCPUs (AMD EPYC), summing to 18 min.", "BoltzTraP2, band interpolation and Boltzmann transport (4 atoms, 5 bands, 276 irreducible k-points): 5 s on 4 vCPUs (Intel Xeon).", "BoltzTraP2, band interpolation and search for valleys (4 atoms, 5 bands, 276 irreducible k-points): 3 s on 4 vCPUs (Intel Xeon).", "Together these used 5.0 vCPU-hours."]}}